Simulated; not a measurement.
{"material": "amorphous CaZrO₃ on 4H-SiC", "family": "amorphous insulators on GaN and silicon carbide", "design": {"channel": "4H-SiC", "host": "Zr", "guest": "Ca", "share": 0.5, "nitrogen": 0}, "what": "one periodic stack of amorphous CaZrO₃ and 4H-SiC(0001), with two interfaces", "formula": "Ca19Zr19C120H24O69Si120", "method": "Quenched from the melt with the learned potential PET-MAD, and partly relaxed in r²SCAN with the channel's inner planes held. The barriers use this stack's line-up, HSE06 edges for the channel, and dielectric-dependent PBE0 edges for the vibrating glass. The channel is two mirrored halves, whose backs are capped with hydrogen and face each other across a gap.", "check_against_measurements": {"summary": "Barriers for holes were compared with 18 photoemission values from three groups, mostly of simple oxides on GaN. A change of insulator within one group's values was 0.63 eV off, against 1.03 eV for predicting no change, but among the metal oxides alone it was hardly better than predicting no change. Barriers for electrons failed the same check (1.6 eV off, no better than no change), and oxynitrides, the interface's own dipole and the other properties are unchecked.", "properties": {"barrier for holes": {"bar": "missed, with an error in a change of 0.63 eV, where 0.5 was allowed and predicting no change gives 1.03", "least_change_taken_as_resolved": "0.65 eV"}}, "failed": {"barrier for electrons": "an error in a change of 1.63 eV, against a bar of 0.50 and 1.60 for predicting no change"}}, "known_limit": "Against 12 measured cases on GaN and SiC, ten of this method's conduction edges were within about 0.8 eV, as often high as low. MgO's was about 3 eV too low, and that of an oxide of Al and Ti 1.5 eV too high. So a change in the barrier for electrons between insulators was no better than predicting none.", "caveats": ["By our own rule, a cell is partly crystallised if its cations' strongest Bragg peak is over half a perfect crystal's. Glassy ones have 0.15 to 0.4 of it, and some lie between.", "The hybrid's gaps of these glasses can miss those of real films by about 2 eV either way. Silica's is 9.9 eV against a measured 8.9 (Afanas'ev and Stesmans, 2000), and MgO's barriers on GaN are 2.3 eV for holes and 0.1 for electrons, against a measured 1.2 and 2.8 (Supardan and colleagues, 2019)."], "quench_ps": 13.8, "partly_crystallised": false, "strongest_bragg_peak_of_the_cations": 0.273, "barriers_ev": {"electrons": 0.389, "holes": 2.324}, "r2scan_gap_at_one_k_point_ev": 2.447, "largest_force_left_ev_angstrom": 0.189, "structure_from_learned_potential": {"lattice_angstrom": [[9.228, 5.328, 0.0], [-9.228, 5.328, 0.0], [0.0, 0.0, 46.8]], "sites_fractional": [["Si", 0.0019, 0.499, 0.5856], ["Si", 0.1707, 0.8313, 0.5849], ["Si", 0.9999, 0.9988, 0.5849], ["Si", 0.1713, 0.3361, 0.5844], ["Si", 0.334, 0.6653, 0.5844], ["Si", 0.3312, 0.1625, 0.5877], ["Si", 0.5007, 0.5019, 0.5878], ["Si", 0.6677, 0.8388, 0.5883], ["Si", 0.5022, 0.0009, 0.5849], ["Si", 0.6702, 0.3353, 0.5857], ["Si", 0.8372, 0.6636, 0.5868], ["Si", 0.8363, 0.1681, 0.584], ["C", 0.1677, 0.6651, 0.5717], ["C", 0.3352, 0.0002, 0.5722], ["C", 0.168, 0.1662, 0.5724], ["C", 0.3375, 0.5015, 0.5716], ["C", 0.5013, 0.8338, 0.5724], ["C", 0.4993, 0.333, 0.5741], ["C", 0.6694, 0.6692, 0.5746], ["C", 0.8336, 0.9993, 0.5721], ["C", 0.6679, 0.1674, 0.572], ["C", 0.8356, 0.4995, 0.5717], ["C", 0.0025, 0.8321, 0.5727], ["C", 0.0032, 0.3342, 0.5716], ["Si", 0.1665, 0.6663, 0.5315], ["Si", 0.3337, 0.0004, 0.5318], ["Si", 0.1671, 0.1666, 0.532], ["Si", 0.3346, 0.5003, 0.5316], ["Si", 0.5005, 0.8334, 0.5319], ["Si", 0.4995, 0.3334, 0.5328], ["Si", 0.667, 0.6671, 0.533], ["Si", 0.833, 0.9993, 0.5318], ["Si", 0.6665, 0.1668, 0.5316], ["Si", 0.8335, 0.5, 0.5318], ["Si", 0.0001, 0.8327, 0.532], ["Si", 0.0005, 0.3336, 0.5315], ["C", 0.1667, 0.5, 0.5184], ["C", 0.3333, 0.8333, 0.5184], ["C", 0.1667, 1.0, 0.5184], ["C", 0.3333, 0.3333, 0.5184], ["C", 0.5, 0.6667, 0.5184], ["C", 0.5, 0.1667, 0.5184], ["C", 0.6667, 0.5, 0.5184], ["C", 0.8333, 0.8333, 0.5184], ["C", 0.6667, 1.0, 0.5184], ["C", 0.8333, 0.3333, 0.5184], ["C", 0.0, 0.6667, 0.5184], ["C", 0.0, 0.1667, 0.5184], ["Si", 0.1667, 0.5, 0.478], ["Si", 0.3333, 0.8333, 0.478], ["Si", 0.1667, 1.0, 0.478], ["Si", 0.3333, 0.3333, 0.478], ["Si", 0.5, 0.6667, 0.478], ["Si", 0.5, 0.1667, 0.478], ["Si", 0.6667, 0.5, 0.478], ["Si", 0.8333, 0.8333, 0.478], ["Si", 0.6667, 1.0, 0.478], ["Si", 0.8333, 0.3333, 0.478], ["Si", 0.0, 0.6667, 0.478], ["Si", 0.0, 0.1667, 0.478], ["C", 0.1667, 0.6667, 0.4645], ["C", 0.3333, 0.0, 0.4645], ["C", 0.1667, 0.1667, 0.4645], ["C", 0.3333, 0.5, 0.4645], ["C", 0.5, 0.8333, 0.4645], ["C", 0.5, 0.3333, 0.4645], ["C", 0.6667, 0.6667, 0.4645], ["C", 0.8333, 0.0, 0.4645], ["C", 0.6667, 0.1667, 0.4645], ["C", 0.8333, 0.5, 0.4645], ["C", 0.0, 0.8333, 0.4645], ["C", 0.0, 0.3333, 0.4645], ["Si", 0.1667, 0.6667, 0.4242], ["Si", 0.3333, 0.0, 0.4242], ["Si", 0.1667, 0.1667, 0.4242], ["Si", 0.3333, 0.5, 0.4242], ["Si", 0.5, 0.8333, 0.4242], ["Si", 0.5, 0.3333, 0.4242], ["Si", 0.6667, 0.6667, 0.4242], ["Si", 0.8333, 0.0, 0.4242], ["Si", 0.6667, 0.1667, 0.4242], ["Si", 0.8333, 0.5, 0.4242], ["Si", 0.0, 0.8333, 0.4242], ["Si", 0.0, 0.3333, 0.4242], ["C", 1.0, 0.5, 0.4108], ["C", 0.1667, 0.8333, 0.4108], ["C", 0.0, 0.0, 0.4108], ["C", 0.1667, 0.3333, 0.4108], ["C", 0.3333, 0.6667, 0.4108], ["C", 0.3333, 0.1667, 0.4108], ["C", 0.5, 0.5, 0.4108], ["C", 0.6667, 0.8333, 0.4108], ["C", 0.5, 1.0, 0.4108], ["C", 0.6667, 0.3333, 0.4108], ["C", 0.8333, 0.6667, 0.4108], ["C", 0.8333, 0.1667, 0.4108], ["Si", 1.0, 0.5, 0.3704], ["Si", 0.1667, 0.8333, 0.3704], ["Si", 0.0, 0.0, 0.3704], ["Si", 0.1667, 0.3333, 0.3704], ["Si", 0.3333, 0.6667, 0.3704], ["Si", 0.3333, 0.1667, 0.3704], ["Si", 0.5, 0.5, 0.3704], ["Si", 0.6667, 0.8333, 0.3704], ["Si", 0.5, 1.0, 0.3704], ["Si", 0.6667, 0.3333, 0.3704], ["Si", 0.8333, 0.6667, 0.3704], ["Si", 0.8333, 0.1667, 0.3704], ["C", 0.1667, 0.6667, 0.3569], ["C", 0.3333, 0.0, 0.3569], ["C", 0.1667, 0.1667, 0.3569], ["C", 0.3333, 0.5, 0.3569], ["C", 0.5, 0.8333, 0.3569], ["C", 0.5, 0.3333, 0.3569], ["C", 0.6667, 0.6667, 0.3569], ["C", 0.8333, 0.0, 0.3569], ["C", 0.6667, 0.1667, 0.3569], ["C", 0.8333, 0.5, 0.3569], ["C", 0.0, 0.8333, 0.3569], ["C", 0.0, 0.3333, 0.3569], ["H", 0.1667, 0.6667, 0.334], ["H", 0.3333, 0.0, 0.334], ["H", 0.1667, 0.1667, 0.334], ["H", 0.3333, 0.5, 0.334], ["H", 0.5, 0.8333, 0.334], ["H", 0.5, 0.3333, 0.334], ["H", 0.6667, 0.6667, 0.334], ["H", 0.8333, 0.0, 0.334], ["H", 0.6667, 0.1667, 0.334], ["H", 0.8333, 0.5, 0.334], ["H", 0.0, 0.8333, 0.334], ["H", 0.0, 0.3333, 0.334], ["Si", 0.9998, 0.5013, 0.9994], ["Si", 0.1678, 0.8355, 0.9996], ["Si", 0.9956, 0.9953, 0.9984], ["Si", 0.1638, 0.3355, 0.9994], ["Si", 0.3341, 0.6721, 0.0008], ["Si", 0.3341, 0.168, 0.0003], ["Si", 0.4974, 0.5019, 0.0005], ["Si", 0.6652, 0.8354, 0.9995], ["Si", 0.5003, 0.0033, 0.0019], ["Si", 0.6687, 0.3355, 0.001], ["Si", 0.8258, 0.6636, 0.998], ["Si", 0.8281, 0.1656, 0.9994], ["C", 0.1658, 0.6684, 0.0134], ["C", 0.3322, 0.0018, 0.0138], ["C", 0.1648, 0.1669, 0.0118], ["C", 0.3306, 0.5013, 0.0133], ["C", 0.5006, 0.8361, 0.0139], ["C", 0.4994, 0.335, 0.0134], ["C", 0.6637, 0.6682, 0.0131], ["C", 0.8323, 0.0003, 0.0127], ["C", 0.666, 0.1687, 0.0145], ["C", 0.834, 0.5024, 0.0131], ["C", 0.9973, 0.8305, 0.0123], ["C", 0.9971, 0.3328, 0.0128], ["Si", 0.1661, 0.6669, 0.0537], ["Si", 0.3328, 0.0003, 0.0541], ["Si", 0.166, 0.1666, 0.0532], ["Si", 0.3327, 0.5001, 0.0538], ["Si", 0.5004, 0.8337, 0.0541], ["Si", 0.4999, 0.3335, 0.0539], ["Si", 0.6665, 0.6673, 0.0536], ["Si", 0.8333, 0.9999, 0.0533], ["Si", 0.667, 0.1672, 0.0543], ["Si", 0.8339, 0.5009, 0.0535], ["Si", 0.9992, 0.8324, 0.0531], ["Si", 0.9994, 0.3331, 0.0534], ["C", 0.1667, 0.5, 0.0671], ["C", 0.3333, 0.8333, 0.0671], ["C", 0.1667, 1.0, 0.0671], ["C", 0.3333, 0.3333, 0.0671], ["C", 0.5, 0.6667, 0.0671], ["C", 0.5, 0.1667, 0.0671], ["C", 0.6667, 0.5, 0.0671], ["C", 0.8333, 0.8333, 0.0671], ["C", 0.6667, 1.0, 0.0671], ["C", 0.8333, 0.3333, 0.0671], ["C", 0.0, 0.6667, 0.0671], ["C", 0.0, 0.1667, 0.0671], ["Si", 0.1667, 0.5, 0.1076], ["Si", 0.3333, 0.8333, 0.1076], ["Si", 0.1667, 1.0, 0.1076], ["Si", 0.3333, 0.3333, 0.1076], ["Si", 0.5, 0.6667, 0.1076], ["Si", 0.5, 0.1667, 0.1076], ["Si", 0.6667, 0.5, 0.1076], ["Si", 0.8333, 0.8333, 0.1076], ["Si", 0.6667, 1.0, 0.1076], ["Si", 0.8333, 0.3333, 0.1076], ["Si", 0.0, 0.6667, 0.1076], ["Si", 0.0, 0.1667, 0.1076], ["C", 0.1667, 0.6667, 0.1211], ["C", 0.3333, 0.0, 0.1211], ["C", 0.1667, 0.1667, 0.1211], ["C", 0.3333, 0.5, 0.1211], ["C", 0.5, 0.8333, 0.1211], ["C", 0.5, 0.3333, 0.1211], ["C", 0.6667, 0.6667, 0.1211], ["C", 0.8333, 0.0, 0.1211], ["C", 0.6667, 0.1667, 0.1211], ["C", 0.8333, 0.5, 0.1211], ["C", 0.0, 0.8333, 0.1211], ["C", 0.0, 0.3333, 0.1211], ["Si", 0.1667, 0.6667, 0.1614], ["Si", 0.3333, 0.0, 0.1614], ["Si", 0.1667, 0.1667, 0.1614], ["Si", 0.3333, 0.5, 0.1614], ["Si", 0.5, 0.8333, 0.1614], ["Si", 0.5, 0.3333, 0.1614], ["Si", 0.6667, 0.6667, 0.1614], ["Si", 0.8333, 0.0, 0.1614], ["Si", 0.6667, 0.1667, 0.1614], ["Si", 0.8333, 0.5, 0.1614], ["Si", 0.0, 0.8333, 0.1614], ["Si", 0.0, 0.3333, 0.1614], ["C", 1.0, 0.5, 0.1747], ["C", 0.1667, 0.8333, 0.1747], ["C", 0.0, 0.0, 0.1747], ["C", 0.1667, 0.3333, 0.1747], ["C", 0.3333, 0.6667, 0.1747], ["C", 0.3333, 0.1667, 0.1747], ["C", 0.5, 0.5, 0.1747], ["C", 0.6667, 0.8333, 0.1747], ["C", 0.5, 1.0, 0.1747], ["C", 0.6667, 0.3333, 0.1747], ["C", 0.8333, 0.6667, 0.1747], ["C", 0.8333, 0.1667, 0.1747], ["Si", 1.0, 0.5, 0.2152], ["Si", 0.1667, 0.8333, 0.2152], ["Si", 0.0, 0.0, 0.2152], ["Si", 0.1667, 0.3333, 0.2152], ["Si", 0.3333, 0.6667, 0.2152], ["Si", 0.3333, 0.1667, 0.2152], ["Si", 0.5, 0.5, 0.2152], ["Si", 0.6667, 0.8333, 0.2152], ["Si", 0.5, 1.0, 0.2152], ["Si", 0.6667, 0.3333, 0.2152], ["Si", 0.8333, 0.6667, 0.2152], ["Si", 0.8333, 0.1667, 0.2152], ["C", 0.1667, 0.6667, 0.2287], ["C", 0.3333, 0.0, 0.2287], ["C", 0.1667, 0.1667, 0.2287], ["C", 0.3333, 0.5, 0.2287], ["C", 0.5, 0.8333, 0.2287], ["C", 0.5, 0.3333, 0.2287], ["C", 0.6667, 0.6667, 0.2287], ["C", 0.8333, 0.0, 0.2287], ["C", 0.6667, 0.1667, 0.2287], ["C", 0.8333, 0.5, 0.2287], ["C", 0.0, 0.8333, 0.2287], ["C", 0.0, 0.3333, 0.2287], ["H", 0.1667, 0.6667, 0.2515], ["H", 0.3333, 0.0, 0.2515], ["H", 0.1667, 0.1667, 0.2515], ["H", 0.3333, 0.5, 0.2515], ["H", 0.5, 0.8333, 0.2515], ["H", 0.5, 0.3333, 0.2515], ["H", 0.6667, 0.6667, 0.2515], ["H", 0.8333, 0.0, 0.2515], ["H", 0.6667, 0.1667, 0.2515], ["H", 0.8333, 0.5, 0.2515], ["H", 0.0, 0.8333, 0.2515], ["H", 0.0, 0.3333, 0.2515], ["O", 0.0101, 0.4995, 0.9644], ["Zr", 0.8557, 0.4865, 0.6501], ["O", 0.6585, 0.8417, 0.9639], ["O", 0.9755, 0.0149, 0.8476], ["O", 0.4526, 0.246, 0.7127], ["O", 0.6279, 0.4831, 0.9052], ["O", 0.3344, 0.6788, 0.9658], ["Zr", 0.9904, 0.487, 0.8653], ["Ca", 0.1423, 0.1547, 0.9362], ["O", 0.6806, 0.3406, 0.6205], ["Zr", 0.8496, 0.0003, 0.8815], ["Zr", 0.4559, 0.3846, 0.8161], ["Ca", 0.5702, 0.5165, 0.7141], ["O", 0.9921, 0.9836, 0.9638], ["O", 0.55, 0.1918, 0.9194], ["O", 0.4921, 0.0938, 0.8612], ["O", 0.5266, 0.585, 0.8245], ["O", 0.4029, 0.4133, 0.6775], ["O", 0.9525, 0.8287, 0.6731], ["O", 0.8466, 0.6529, 0.6216], ["O", 0.3607, 0.7784, 0.8501], ["Ca", 0.9082, 0.4647, 0.7826], ["O", 0.982, 0.6627, 0.8559], ["Zr", 0.1753, 0.3593, 0.7589], ["O", 0.3451, 0.1707, 0.9641], ["O", 0.3476, 0.2846, 0.8537], ["O", 0.3356, 0.442, 0.7325], ["Zr", 0.1942, 0.525, 0.9403], ["Ca", 0.9138, 0.3043, 0.7038], ["O", 0.2467, 0.894, 0.6737], ["Ca", 0.0169, 0.1878, 0.6472], ["O", 0.4707, 0.3101, 0.7775], ["Zr", 0.2596, 0.2421, 0.7061], ["O", 0.8048, 0.1563, 0.9649], ["O", 0.7984, 0.1207, 0.9107], ["O", 0.6662, 0.8569, 0.6231], ["O", 0.362, 0.268, 0.9093], ["Ca", 0.3312, 0.607, 0.8227], ["Zr", 0.3613, 0.9946, 0.712], ["Ca", 0.7524, 0.617, 0.8632], ["Ca", 0.8305, 0.3356, 0.9294], ["O", 0.5051, 0.9979, 0.6208], ["O", 0.3434, 0.5222, 0.9137], ["O", 0.0674, 0.1949, 0.7321], ["O", 0.8198, 0.0647, 0.6803], ["O", 0.804, 0.6542, 0.9636], ["O", 0.7564, 0.2785, 0.6687], ["O", 0.715, 0.7623, 0.7129], ["Zr", 0.5253, 0.3555, 0.9406], ["O", 0.7111, 0.0181, 0.8524], ["O", 0.0717, 0.4639, 0.7514], ["Ca", 0.5735, 0.873, 0.7137], ["O", 0.4942, 0.4953, 0.9653], ["O", 0.0004, 0.9954, 0.62], ["O", 0.9862, 0.5407, 0.6859], ["Ca", 0.9826, 0.7976, 0.9361], ["Zr", 0.6457, 0.9888, 0.9374], ["Ca", 0.5066, 0.3173, 0.6508], ["Zr", 0.3455, 0.9999, 0.9359], ["O", 0.8364, 0.1683, 0.6189], ["O", 0.0583, 0.5019, 0.9077], ["O", 0.183, 0.3501, 0.6192], ["O", 0.071, 0.1985, 0.893], ["Zr", 0.1193, 0.9479, 0.6485], ["O", 0.0007, 0.4974, 0.6203], ["O", 0.1825, 0.9634, 0.9113], ["Zr", 0.5992, 0.2687, 0.7525], ["O", 0.1528, 0.1215, 0.6722], ["O", 0.4384, 0.9062, 0.9147], ["O", 0.3735, 0.682, 0.6734], ["O", 0.4906, 0.5043, 0.6233], ["O", 0.1386, 0.3809, 0.6787], ["Zr", 0.3107, 0.4925, 0.651], ["O", 0.186, 0.8503, 0.9644], ["O", 0.1813, 0.4504, 0.8563], ["O", 0.757, 0.4667, 0.7407], ["Ca", 0.9378, 0.9698, 0.7075], ["O", 0.1856, 0.8318, 0.6204], ["Zr", 0.2622, 0.3644, 0.8842], ["Ca", 0.6168, 0.6741, 0.9291], ["O", 0.3338, 0.8125, 0.7277], ["O", 0.1947, 0.0267, 0.7221], ["Ca", 0.2018, 0.5965, 0.7084], ["O", 0.3188, 0.144, 0.6226], ["Ca", 0.7044, 0.2151, 0.8315], ["Zr", 0.5126, 0.918, 0.8727], ["O", 0.7141, 0.5246, 0.6738], ["O", 0.512, 0.9736, 0.6764], ["Ca", 0.0916, 0.9074, 0.8664], ["O", 0.2402, 0.3669, 0.7997], ["O", 0.7155, 0.2555, 0.7836], ["O", 0.7848, 0.3617, 0.8777], ["O", 0.329, 0.6616, 0.6197], ["Ca", 0.8872, 0.6529, 0.7079], ["Zr", 0.3563, 0.8302, 0.6475], ["Ca", 0.0525, 0.2369, 0.8308], ["O", 0.6348, 0.8522, 0.9008], ["Ca", 0.7259, 0.7236, 0.652], ["O", 0.1646, 0.3463, 0.9637], ["Zr", 0.5299, 0.2775, 0.8788], ["Zr", 0.6914, 0.0872, 0.6515], ["O", 0.9468, 0.3824, 0.8254], ["O", 0.5672, 0.0864, 0.7316], ["O", 0.6711, 0.3399, 0.966], ["O", 0.6193, 0.3867, 0.8394], ["O", 0.5014, 0.0061, 0.9669], ["O", 0.8714, 0.8245, 0.8941]]}, "structure_after_r2scan": {"lattice_angstrom": [[9.228, 5.328, 0.0], [-9.228, 5.328, 0.0], [0.0, 0.0, 46.8]], "sites_fractional": [["Si", 0.0007, 0.4987, 0.5854], ["Si", 0.1699, 0.8312, 0.5846], ["Si", 0.9988, 0.9987, 0.5847], ["Si", 0.1703, 0.3359, 0.5843], ["Si", 0.3327, 0.6651, 0.5842], ["Si", 0.3297, 0.1617, 0.5875], ["Si", 0.4998, 0.5019, 0.5876], ["Si", 0.6665, 0.8384, 0.588], ["Si", 0.5013, 0.0005, 0.5845], ["Si", 0.6691, 0.3345, 0.5856], ["Si", 0.8362, 0.6635, 0.5865], ["Si", 0.8354, 0.1676, 0.5839], ["C", 0.1666, 0.6649, 0.5716], ["C", 0.3345, 0.0, 0.5721], ["C", 0.167, 0.1661, 0.5724], ["C", 0.3365, 0.5014, 0.5716], ["C", 0.5001, 0.8333, 0.5722], ["C", 0.4985, 0.3326, 0.5742], ["C", 0.6686, 0.6689, 0.5745], ["C", 0.8329, 0.9993, 0.572], ["C", 0.6673, 0.1671, 0.5719], ["C", 0.8345, 0.4991, 0.5717], ["C", 0.0018, 0.8321, 0.5726], ["C", 0.0023, 0.3339, 0.5717], ["Si", 0.1663, 0.6662, 0.5315], ["Si", 0.3336, 0.0003, 0.5318], ["Si", 0.1669, 0.1665, 0.532], ["Si", 0.3344, 0.5003, 0.5316], ["Si", 0.5003, 0.8332, 0.5318], ["Si", 0.4993, 0.3332, 0.5327], ["Si", 0.6668, 0.6671, 0.5329], ["Si", 0.8329, 0.9993, 0.5318], ["Si", 0.6665, 0.1667, 0.5316], ["Si", 0.8334, 0.4999, 0.5318], ["Si", 0.0001, 0.8327, 0.532], ["Si", 0.0003, 0.3335, 0.5315], ["C", 0.1667, 0.5, 0.5184], ["C", 0.3333, 0.8333, 0.5184], ["C", 0.1667, 1.0, 0.5184], ["C", 0.3333, 0.3333, 0.5184], ["C", 0.5, 0.6667, 0.5184], ["C", 0.5, 0.1667, 0.5184], ["C", 0.6667, 0.5, 0.5184], ["C", 0.8333, 0.8333, 0.5184], ["C", 0.6667, 1.0, 0.5184], ["C", 0.8333, 0.3333, 0.5184], ["C", 0.0, 0.6667, 0.5184], ["C", 0.0, 0.1667, 0.5184], ["Si", 0.1667, 0.5, 0.478], ["Si", 0.3333, 0.8333, 0.478], ["Si", 0.1667, 1.0, 0.478], ["Si", 0.3333, 0.3333, 0.478], ["Si", 0.5, 0.6667, 0.478], ["Si", 0.5, 0.1667, 0.478], ["Si", 0.6667, 0.5, 0.478], ["Si", 0.8333, 0.8333, 0.478], ["Si", 0.6667, 1.0, 0.478], ["Si", 0.8333, 0.3333, 0.478], ["Si", 0.0, 0.6667, 0.478], ["Si", 0.0, 0.1667, 0.478], ["C", 0.1667, 0.6667, 0.4645], ["C", 0.3333, 0.0, 0.4645], ["C", 0.1667, 0.1667, 0.4645], ["C", 0.3333, 0.5, 0.4645], ["C", 0.5, 0.8333, 0.4645], ["C", 0.5, 0.3333, 0.4645], ["C", 0.6667, 0.6667, 0.4645], ["C", 0.8333, 0.0, 0.4645], ["C", 0.6667, 0.1667, 0.4645], ["C", 0.8333, 0.5, 0.4645], ["C", 0.0, 0.8333, 0.4645], ["C", 0.0, 0.3333, 0.4645], ["Si", 0.1667, 0.6667, 0.4242], ["Si", 0.3333, 0.0, 0.4242], ["Si", 0.1667, 0.1667, 0.4242], ["Si", 0.3333, 0.5, 0.4242], ["Si", 0.5, 0.8333, 0.4242], ["Si", 0.5, 0.3333, 0.4242], ["Si", 0.6667, 0.6667, 0.4242], ["Si", 0.8333, 0.0, 0.4242], ["Si", 0.6667, 0.1667, 0.4242], ["Si", 0.8333, 0.5, 0.4242], ["Si", 0.0, 0.8333, 0.4242], ["Si", 0.0, 0.3333, 0.4242], ["C", 1.0, 0.5, 0.4108], ["C", 0.1667, 0.8333, 0.4108], ["C", 0.0, 0.0, 0.4108], ["C", 0.1667, 0.3333, 0.4108], ["C", 0.3333, 0.6667, 0.4108], ["C", 0.3333, 0.1667, 0.4108], ["C", 0.5, 0.5, 0.4108], ["C", 0.6667, 0.8333, 0.4108], ["C", 0.5, 1.0, 0.4108], ["C", 0.6667, 0.3333, 0.4108], ["C", 0.8333, 0.6667, 0.4108], ["C", 0.8333, 0.1667, 0.4108], ["Si", 1.0, 0.5, 0.3704], ["Si", 0.1667, 0.8333, 0.3704], ["Si", 0.0, 0.0, 0.3704], ["Si", 0.1667, 0.3333, 0.3704], ["Si", 0.3333, 0.6667, 0.3704], ["Si", 0.3333, 0.1667, 0.3704], ["Si", 0.5, 0.5, 0.3704], ["Si", 0.6667, 0.8333, 0.3704], ["Si", 0.5, 1.0, 0.3704], ["Si", 0.6667, 0.3333, 0.3704], ["Si", 0.8333, 0.6667, 0.3704], ["Si", 0.8333, 0.1667, 0.3704], ["C", 0.1667, 0.6667, 0.3569], ["C", 0.3333, 0.0, 0.3569], ["C", 0.1667, 0.1667, 0.3569], ["C", 0.3333, 0.5, 0.3569], ["C", 0.5, 0.8333, 0.3569], ["C", 0.5, 0.3333, 0.3569], ["C", 0.6667, 0.6667, 0.3569], ["C", 0.8333, 0.0, 0.3569], ["C", 0.6667, 0.1667, 0.3569], ["C", 0.8333, 0.5, 0.3569], ["C", 0.0, 0.8333, 0.3569], ["C", 0.0, 0.3333, 0.3569], ["H", 0.1667, 0.6667, 0.334], ["H", 0.3333, 0.0, 0.334], ["H", 0.1667, 0.1667, 0.334], ["H", 0.3333, 0.5, 0.334], ["H", 0.5, 0.8333, 0.334], ["H", 0.5, 0.3333, 0.334], ["H", 0.6667, 0.6667, 0.334], ["H", 0.8333, 0.0, 0.334], ["H", 0.6667, 0.1667, 0.334], ["H", 0.8333, 0.5, 0.334], ["H", 0.0, 0.8333, 0.334], ["H", 0.0, 0.3333, 0.334], ["Si", 0.9978, 0.4983, 0.9998], ["Si", 0.1674, 0.8344, 0.9992], ["Si", 0.994, 0.9931, 0.9988], ["Si", 0.1643, 0.3355, 0.0004], ["Si", 0.3328, 0.6681, 0.9997], ["Si", 0.3361, 0.1674, 0.0007], ["Si", 0.4972, 0.5017, 0.0009], ["Si", 0.6648, 0.8326, 0.9994], ["Si", 0.5003, 0.0015, 0.002], ["Si", 0.6685, 0.335, 0.001], ["Si", 0.8287, 0.6619, 0.9983], ["Si", 0.8293, 0.1648, 0.9996], ["C", 0.1659, 0.667, 0.0127], ["C", 0.3326, 0.0003, 0.0138], ["C", 0.1653, 0.1656, 0.0116], ["C", 0.3312, 0.501, 0.0136], ["C", 0.4991, 0.8331, 0.0134], ["C", 0.5, 0.335, 0.0136], ["C", 0.665, 0.667, 0.013], ["C", 0.8313, 0.9988, 0.0128], ["C", 0.6662, 0.1677, 0.0142], ["C", 0.8336, 0.5, 0.0136], ["C", 0.9983, 0.83, 0.0126], ["C", 0.9968, 0.3312, 0.0133], ["Si", 0.1663, 0.6667, 0.0534], ["Si", 0.3328, 0.9999, 0.054], ["Si", 0.1662, 0.1662, 0.0532], ["Si", 0.3329, 0.5004, 0.0539], ["Si", 0.4997, 0.8327, 0.0538], ["Si", 0.5, 0.3336, 0.054], ["Si", 0.6667, 0.6671, 0.0535], ["Si", 0.8329, 0.9995, 0.0534], ["Si", 0.667, 0.1671, 0.0541], ["Si", 0.8338, 0.5003, 0.0537], ["Si", 0.9994, 0.8322, 0.0531], ["Si", 0.999, 0.3326, 0.0537], ["C", 0.1667, 0.5, 0.0671], ["C", 0.3333, 0.8333, 0.0671], ["C", 0.1667, 1.0, 0.0671], ["C", 0.3333, 0.3333, 0.0671], ["C", 0.5, 0.6667, 0.0671], ["C", 0.5, 0.1667, 0.0671], ["C", 0.6667, 0.5, 0.0671], ["C", 0.8333, 0.8333, 0.0671], ["C", 0.6667, 1.0, 0.0671], ["C", 0.8333, 0.3333, 0.0671], ["C", 0.0, 0.6667, 0.0671], ["C", 0.0, 0.1667, 0.0671], ["Si", 0.1667, 0.5, 0.1076], ["Si", 0.3333, 0.8333, 0.1076], ["Si", 0.1667, 1.0, 0.1076], ["Si", 0.3333, 0.3333, 0.1076], ["Si", 0.5, 0.6667, 0.1076], ["Si", 0.5, 0.1667, 0.1076], ["Si", 0.6667, 0.5, 0.1076], ["Si", 0.8333, 0.8333, 0.1076], ["Si", 0.6667, 1.0, 0.1076], ["Si", 0.8333, 0.3333, 0.1076], ["Si", 0.0, 0.6667, 0.1076], ["Si", 0.0, 0.1667, 0.1076], ["C", 0.1667, 0.6667, 0.1211], ["C", 0.3333, 0.0, 0.1211], ["C", 0.1667, 0.1667, 0.1211], ["C", 0.3333, 0.5, 0.1211], ["C", 0.5, 0.8333, 0.1211], ["C", 0.5, 0.3333, 0.1211], ["C", 0.6667, 0.6667, 0.1211], ["C", 0.8333, 0.0, 0.1211], ["C", 0.6667, 0.1667, 0.1211], ["C", 0.8333, 0.5, 0.1211], ["C", 0.0, 0.8333, 0.1211], ["C", 0.0, 0.3333, 0.1211], ["Si", 0.1667, 0.6667, 0.1614], ["Si", 0.3333, 0.0, 0.1614], ["Si", 0.1667, 0.1667, 0.1614], ["Si", 0.3333, 0.5, 0.1614], ["Si", 0.5, 0.8333, 0.1614], ["Si", 0.5, 0.3333, 0.1614], ["Si", 0.6667, 0.6667, 0.1614], ["Si", 0.8333, 0.0, 0.1614], ["Si", 0.6667, 0.1667, 0.1614], ["Si", 0.8333, 0.5, 0.1614], ["Si", 0.0, 0.8333, 0.1614], ["Si", 0.0, 0.3333, 0.1614], ["C", 1.0, 0.5, 0.1747], ["C", 0.1667, 0.8333, 0.1747], ["C", 0.0, 0.0, 0.1747], ["C", 0.1667, 0.3333, 0.1747], ["C", 0.3333, 0.6667, 0.1747], ["C", 0.3333, 0.1667, 0.1747], ["C", 0.5, 0.5, 0.1747], ["C", 0.6667, 0.8333, 0.1747], ["C", 0.5, 1.0, 0.1747], ["C", 0.6667, 0.3333, 0.1747], ["C", 0.8333, 0.6667, 0.1747], ["C", 0.8333, 0.1667, 0.1747], ["Si", 1.0, 0.5, 0.2152], ["Si", 0.1667, 0.8333, 0.2152], ["Si", 0.0, 0.0, 0.2152], ["Si", 0.1667, 0.3333, 0.2152], ["Si", 0.3333, 0.6667, 0.2152], ["Si", 0.3333, 0.1667, 0.2152], ["Si", 0.5, 0.5, 0.2152], ["Si", 0.6667, 0.8333, 0.2152], ["Si", 0.5, 1.0, 0.2152], ["Si", 0.6667, 0.3333, 0.2152], ["Si", 0.8333, 0.6667, 0.2152], ["Si", 0.8333, 0.1667, 0.2152], ["C", 0.1667, 0.6667, 0.2287], ["C", 0.3333, 0.0, 0.2287], ["C", 0.1667, 0.1667, 0.2287], ["C", 0.3333, 0.5, 0.2287], ["C", 0.5, 0.8333, 0.2287], ["C", 0.5, 0.3333, 0.2287], ["C", 0.6667, 0.6667, 0.2287], ["C", 0.8333, 0.0, 0.2287], ["C", 0.6667, 0.1667, 0.2287], ["C", 0.8333, 0.5, 0.2287], ["C", 0.0, 0.8333, 0.2287], ["C", 0.0, 0.3333, 0.2287], ["H", 0.1667, 0.6667, 0.2515], ["H", 0.3333, 0.0, 0.2515], ["H", 0.1667, 0.1667, 0.2515], ["H", 0.3333, 0.5, 0.2515], ["H", 0.5, 0.8333, 0.2515], ["H", 0.5, 0.3333, 0.2515], ["H", 0.6667, 0.6667, 0.2515], ["H", 0.8333, 0.0, 0.2515], ["H", 0.6667, 0.1667, 0.2515], ["H", 0.8333, 0.5, 0.2515], ["H", 0.0, 0.8333, 0.2515], ["H", 0.0, 0.3333, 0.2515], ["O", 0.0021, 0.4915, 0.9648], ["Zr", 0.8535, 0.4883, 0.6492], ["O", 0.655, 0.8357, 0.9638], ["O", 0.0557, 0.121, 0.8583], ["O", 0.4512, 0.246, 0.7129], ["O", 0.62, 0.4976, 0.9065], ["O", 0.3313, 0.665, 0.9641], ["Zr", 0.9899, 0.5067, 0.866], ["Ca", 0.1555, 0.1612, 0.9417], ["O", 0.6782, 0.3375, 0.6205], ["Zr", 0.8753, 0.0393, 0.8856], ["Zr", 0.4379, 0.3841, 0.8142], ["Ca", 0.5659, 0.5178, 0.7134], ["O", 0.9871, 0.9807, 0.9642], ["O", 0.5378, 0.2011, 0.9182], ["O", 0.5077, 0.1196, 0.8605], ["O", 0.4908, 0.5809, 0.8127], ["O", 0.3972, 0.4095, 0.6774], ["O", 0.9508, 0.8287, 0.6725], ["O", 0.8448, 0.6528, 0.6214], ["O", 0.4204, 0.8095, 0.8503], ["Ca", 0.9058, 0.4791, 0.7785], ["O", 0.0057, 0.6941, 0.8578], ["Zr", 0.1659, 0.3591, 0.7578], ["O", 0.3521, 0.1714, 0.9646], ["O", 0.3487, 0.2939, 0.8538], ["O", 0.3331, 0.4378, 0.733], ["Zr", 0.1743, 0.5111, 0.9397], ["Ca", 0.9146, 0.3063, 0.7032], ["O", 0.2453, 0.8944, 0.6733], ["Ca", 0.0155, 0.1881, 0.6468], ["O", 0.4589, 0.2879, 0.7791], ["Zr", 0.2565, 0.2394, 0.7064], ["O", 0.8097, 0.1562, 0.9646], ["O", 0.7634, 0.131, 0.9078], ["O", 0.6638, 0.8557, 0.6227], ["O", 0.3526, 0.2801, 0.909], ["Ca", 0.3167, 0.6118, 0.827], ["Zr", 0.3598, 0.9954, 0.7114], ["Ca", 0.7702, 0.6304, 0.8685], ["Ca", 0.8219, 0.3452, 0.9292], ["O", 0.5036, 0.9984, 0.6205], ["O", 0.3095, 0.5094, 0.9096], ["O", 0.0616, 0.1934, 0.7313], ["O", 0.8186, 0.0677, 0.6797], ["O", 0.8157, 0.6487, 0.9642], ["O", 0.7559, 0.2819, 0.6688], ["O", 0.7108, 0.7636, 0.7117], ["Zr", 0.5256, 0.3623, 0.941], ["O", 0.7626, 0.0686, 0.8519], ["O", 0.061, 0.4618, 0.7477], ["Ca", 0.5705, 0.8734, 0.7129], ["O", 0.4889, 0.4967, 0.9655], ["O", 0.998, 0.9946, 0.6199], ["O", 0.9831, 0.5445, 0.6851], ["Ca", 0.9759, 0.8034, 0.9357], ["Zr", 0.6521, 0.9938, 0.9391], ["Ca", 0.5034, 0.3189, 0.6499], ["Zr", 0.3495, 0.9998, 0.9361], ["O", 0.8356, 0.1688, 0.6189], ["O", 0.0425, 0.5162, 0.9086], ["O", 0.1824, 0.3496, 0.6192], ["O", 0.0445, 0.2143, 0.9083], ["Zr", 0.1183, 0.9486, 0.6479], ["O", 0.999, 0.4967, 0.6202], ["O", 0.1884, 0.9731, 0.9123], ["Zr", 0.5935, 0.2668, 0.752], ["O", 0.1476, 0.1195, 0.6724], ["O", 0.4501, 0.9142, 0.9142], ["O", 0.3738, 0.6836, 0.6732], ["O", 0.4894, 0.5042, 0.6232], ["O", 0.1355, 0.3847, 0.6778], ["Zr", 0.3099, 0.4934, 0.6505], ["O", 0.1848, 0.8507, 0.964], ["O", 0.1512, 0.4389, 0.8571], ["O", 0.746, 0.471, 0.7407], ["Ca", 0.9341, 0.9707, 0.7062], ["O", 0.1849, 0.8318, 0.6202], ["Zr", 0.2173, 0.3266, 0.8828], ["Ca", 0.5363, 0.659, 0.9279], ["O", 0.3303, 0.8132, 0.7268], ["O", 0.1929, 0.026, 0.7222], ["Ca", 0.1961, 0.5993, 0.7068], ["O", 0.3156, 0.1425, 0.6225], ["Ca", 0.7012, 0.2542, 0.8298], ["Zr", 0.5542, 0.9604, 0.8737], ["O", 0.7098, 0.525, 0.6732], ["O", 0.5103, 0.9754, 0.6761], ["Ca", 0.1155, 0.9386, 0.8676], ["O", 0.2077, 0.3452, 0.7988], ["O", 0.7237, 0.2628, 0.7817], ["O", 0.7809, 0.3979, 0.8769], ["O", 0.3274, 0.662, 0.6196], ["Ca", 0.8805, 0.6524, 0.7068], ["Zr", 0.3559, 0.8316, 0.6469], ["Ca", 0.005, 0.2431, 0.8268], ["O", 0.6582, 0.8683, 0.9013], ["Ca", 0.7239, 0.7248, 0.6511], ["O", 0.1645, 0.348, 0.9651], ["Zr", 0.5211, 0.2973, 0.8782], ["Zr", 0.6896, 0.0924, 0.6511], ["O", 0.9419, 0.4218, 0.8237], ["O", 0.5636, 0.0847, 0.7319], ["O", 0.6677, 0.3392, 0.966], ["O", 0.6134, 0.416, 0.8387], ["O", 0.5029, 0.0047, 0.9668], ["O", 0.9007, 0.8611, 0.8894]]}, "definitions": "The barrier for holes is the channel's valence edge less the insulator's, and that for electrons is the insulator's conduction edge less the channel's. By our own rule, the glass's valence edge passes over one filled level for every 20 anions, which in oxides usually puts it 0.2 to 0.7 eV under the highest, and with nitrogen can put it further. Its conduction edge passes over up to as many empty levels that are spread over fewer than ten atoms.", "run_times": ["r²SCAN and HSE06 on the channel's crystal (8 atoms): 8 s on 16 vCPUs (Intel Xeon).", "melt, quench and vibrations of the glass with PET-MAD, 6 runs (105 atoms): 1,659 to 1,747 s each on 4 vCPUs (AMD EPYC).", "r²SCAN relaxation of the glass in the DFT code, 6 runs (105 atoms): 138 to 1,186 s each on 16 vCPUs (AMD EPYC, Intel Xeon).", "levels of the glass in the DFT code, once with HSE06 and twice with dielectric-dependent PBE0, 6 runs (105 atoms): 215 to 471 s each on 16 vCPUs (AMD EPYC, Intel Xeon).", "melt and quench of the insulator on the channel with PET-MAD, 10 runs (275 atoms): 671 to 1,191 s each on 16 vCPUs (AMD EPYC, Intel Xeon).", "r²SCAN relaxation of the stack in the DFT code, 10 runs (371 atoms): 197 to 833 s each on 16 vCPUs (AMD EPYC, Intel Xeon)."]}